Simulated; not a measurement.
{"formula": "Na4NiMn3S8", "space_group": "R-3m", "property": "band gap", "method": {"name": "HSE06, without phonons or spin–orbit coupling", "program": "dft", "known_error": "In our tests HSE06 and r²SCAN disagreed on which magnets are half-metals, as on Co₂MnSi and Co₂FeSi, and we have no test of one spin's gap against measurement."}, "notes": ["HSE06 exaggerates a metal's splitting of the spins, and can make a half-metal of one that really has no such gap, or no moments.", "The calculation keeps the crystal's symmetry, so it could miss a gap that needs orbitals or charges to order, or atoms to pair.", "The remaining notes are on the crystal's structure and ground state.", "Without a U, r²SCAN can turn an insulating sulfide or selenide with moments into a metal, as r²SCAN did GaV₄S₈ in our tests, though most such metals had no gap in HSE06 either.", "r²SCAN can give a metal moments that are too large, or that the real one lacks, and can choose the wrong order."], "values": {"band_gap_eV": 0.0, "gap_of_one_spin_eV": 2.53}, "structure": {"cell": {"a": 7.15, "c": 19.444}, "sites": [["Na", "3a", 0, 0, 0], ["Na", "9e", 0.5, 0, 0], ["Ni", "3b", 0, 0, 0.5], ["Mn", "9d", 0.5, 0, 0.5], ["S", "6c", 0, 0, 0.2377], ["S", "18h", 0.1648, 0.8352, 0.1012]], "relaxed_in": "r²SCAN", "starting_structure": "a calculated one from the Alexandria database"}, "ground_state": {"method": "r²SCAN", "program": "dft", "energy_above_hull_meV_per_atom": 25, "band_gap_eV": 0.0, "magnetic_order": "ferrimagnetic"}, "notes_on_the_results": {"notes": ["It is a half-metal in HSE06: the minority spin has a gap of 2.53 eV, with the Fermi level about 0.5 eV above the gap's lower edge.", "In r²SCAN it is a half-metal too."]}, "run_times": {"this_property": ["HSE06 single point with band energies (16 atoms, 4×4×4 k-mesh, bands at 3 k-points, spin-polarised): 35 s on 16 vCPUs (AMD EPYC).", "HSE06 single point with band energies (16 atoms, 4×4×4 k-mesh, bands at 3 k-points, spin-polarised): 35 s on 32 vCPUs (Intel Xeon).", "PBEsol+U single point, 6 runs (16 atoms, 2×2×2 k-mesh, spin-polarised): 7 to 13 s each on 4 vCPUs (Intel Xeon), summing to 64 s.", "PBEsol+U search for the lowest filling of the orbitals (16 atoms, 2×2×2 k-mesh, spin-polarised, light settings): 10 s on 4 vCPUs (Intel Xeon).", "Together these used 33 vCPU-minutes."]}}